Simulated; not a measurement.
{"reaction": "GaF3(thf) → GaF3 + THF", "what": "Loss of thf from trifluoro(tetrahydrofuran)gallium as a neutral molecule, in the gas", "ligands": {"thf": "tetrahydrofuran"}, "about": "Each species is calculated as one uncharged molecule in vacuum, in its lowest form found, whatever its form in a real solid, liquid or vapour. Molecules are chosen to fill series, and some have never been made.", "series": ["Loss of thf from MF3(thf) as a neutral molecule, in the gas", "Loss of L from GaF3L as a neutral molecule, in the gas", "Loss of thf from Ga(thf)Z3 as a neutral molecule, in the gas"], "method": {"program": "The DFT code, in Gaussian basis sets, with all electrons and scalar relativity (X2C).", "structures": "Shapes, conformers and spins were searched with the learned potential OrbMol-v2. The lowest few of each spin were then relaxed in PBE0-D3(BJ), which also gave the harmonic vibrations. That used x2c-TZVPPall on C and H, and the energies' basis on other atoms.", "energies": "Single points on those structures, each with a search for lower electronic states, in x2c-TZVPPall (quadruple zeta from K on) with added diffuse functions, and with no counterpoise correction. Open shells are unrestricted, and so is a singlet where that lowers it. Each species has the spin that is lowest in ωB97M-V, which is the main method. ωB97M(2) is a double hybrid.", "CCSD(T)": "On restricted Hartree–Fock orbitals, in x2c-TZVPPall, plus MP2's change on going to x2c-QZVPPall with added diffuse functions. Hf to Hg instead have cc-pwCVTZ-PP and cc-pwCVQZ-PP, with core potentials. The valence is correlated, with any shells just under it, and the rest is frozen. It isn't extrapolated to a complete basis.", "thermal_terms": "An ideal gas at 1 bar, of rigid rotors with PBE0-D3(BJ)'s unscaled harmonic vibrations. The entropy of modes under about 100 cm⁻¹ is damped by Grimme's formula. Only one conformer counts, so entropies and free energies of floppy molecules are rough. All the methods share these terms, and the spin–orbit shift.", "charges_and_bond_orders": "Intrinsic charges and spin populations come from the DFT code's own form of intrinsic atomic orbitals, and bond orders are Wiberg–Mayer indices in similar orbitals.", "spin_orbit_coupling": "Only degenerate radicals' first-order lowering is counted, from their PBE0 orbitals, or for a free atom from the DFT code's built-in PBE atom."}, "check_against_measurements": "On 25 measured binding enthalpies of neutral ligands (mostly CO on transition metals, and amines and ethers on group 13), ωB97M-V is off by a mean of 13 kJ/mol (12%), and misses the marks that were set beforehand. Its changes between like molecules are 52% off, and 23 of the 27 clear ones have the right sign. The other methods' mean errors are PBE0-D3(BJ) 14% (a miss), r²SCAN-D4 17% (a miss), ωB97M(2) 27% (a miss), CCSD(T) 9.9% on 18. CCSD(T)'s leaves out 2 cases with a free Cu atom or opposed spins, withheld by a rule made after this check showed that such values can be far off.", "check_of_the_search": "Of 139 random reactions that were searched again, with 2.5 times the effort and other random starts, 0 of 263 species and 2 of 32 saddles came out over 4 kJ/mol lower. The largest fall in a barrier was 41 kJ/mol (13%). The reaction enthalpies moved by a mean of 0.1 kJ/mol (0.04%). That leaves out 1 whose repeat hadn't ended.", "products_less_reactants": {"enthalpy_at_298_K_kJ_per_mol": {"ωB97M-V": 136.1, "PBE0-D3(BJ)": 130.1, "r²SCAN-D4": 137.7, "ωB97M(2)": 137.3, "CCSD(T)": 141.4}, "agreement": "The 5 values agree on its sign. They span 11 kJ/mol, or 8% of ωB97M-V's.", "its_parts_kJ_per_mol": {"ωB97M-V electronic energy": 143.6, "spin–orbit shift": 0.0, "PBE0-D3(BJ) zero-point energy": -6.9, "heating to 298 K": -0.6}, "PBE0-D3(BJ)_entropy_at_298_K_J_per_mol_K": 148, "ωB97M-V_Gibbs_energy_at_1_bar_kJ_per_mol": {"298 K": 92, "500 K": 61, "700 K": 30}, "D3(BJ)_dispersion's_part_of_PBE0's_value_kJ_per_mol": 11.0}, "the_broken_bond_in_PBE0-D3(BJ)": {"ligand": "thf", "distances_Å": {"Ga–O": 1.978}, "bond_order": 0.39, "relaxed_force_constant_N_per_m": 135, "ligand's_intrinsic_charge_e": 0.25, "ligand's_Bader_charge_e": 0.12, "electronic_energy_to_part_the_unrelaxed_fragments_kJ_per_mol": 169, "their_relaxation_afterwards_kJ_per_mol": {"the rest": -25, "the ligand": -6}}, "ceilings_on_the_rate": {"method": "A rough ceiling, as no path was searched: the equilibrium constant, times the rate at which the two products would rejoin if every collision of hard spheres 5 Å across did so, and at most kT/h. A barrier to rejoining, a change of spin or the need to line up makes the real rate lower, perhaps by powers of ten. It's the forward rate alone, in the high-pressure limit, so a small molecule at a reactor's pressure can be far slower, and a surface far faster. The rates aren't checked against measurements, and an error of 10 kJ/mol changes one 8-fold at 300 °C. The methods share their entropies, whose error can be tenfold too, and isn't in the spread.", "200 °C": {"log10_of_the_rate_per_s": {"ωB97M-V": 2.6, "PBE0-D3(BJ)": 3.3, "r²SCAN-D4": 2.4, "ωB97M(2)": 2.5, "CCSD(T)": 2.0}, "spread_across_methods_in_powers_of_ten": 1.2, "in_ωB97M-V": {"set_by": "the products' parting", "ΔH_kJ_per_mol": 133, "log10_of_the_prefactor_of_exp(−ΔH/RT)_per_s": 17.3}}, "300 °C": {"log10_of_the_rate_per_s": {"ωB97M-V": 5.2, "PBE0-D3(BJ)": 5.8, "r²SCAN-D4": 5.1, "ωB97M(2)": 5.1, "CCSD(T)": 4.7}, "spread_across_methods_in_powers_of_ten": 1.0, "in_ωB97M-V": {"set_by": "the products' parting", "ΔH_kJ_per_mol": 132, "log10_of_the_prefactor_of_exp(−ΔH/RT)_per_s": 17.2}}, "400 °C": {"log10_of_the_rate_per_s": {"ωB97M-V": 7.0, "PBE0-D3(BJ)": 7.5, "r²SCAN-D4": 6.9, "ωB97M(2)": 6.9, "CCSD(T)": 6.6}, "spread_across_methods_in_powers_of_ten": 0.9, "in_ωB97M-V": {"set_by": "the products' parting", "ΔH_kJ_per_mol": 130, "log10_of_the_prefactor_of_exp(−ΔH/RT)_per_s": 17.1}}}, "species": [{"species": "GaF3(thf)", "name": "trifluoro(tetrahydrofuran)gallium", "formula": "C4H8F3GaO", "spin": "singlet", "starts_relaxed": {"by the learned potential": 32, "by DFT, until clearly higher": 3}, "in_PBE0-D3(BJ)": {"bonds_to_the_centre": [{"ligand": "F", "count": 2, "distances_Å": {"Ga–F": 1.75}, "bond_order": 0.65, "relaxed_force_constant_N_per_m": 389, "ligand's_intrinsic_charge_e": -0.58}, {"ligand": "F", "count": 1, "distances_Å": {"Ga–F": 1.74}, "bond_order": 0.67, "relaxed_force_constant_N_per_m": 415, "ligand's_intrinsic_charge_e": -0.57}, {"ligand": "thf", "count": 1, "distances_Å": {"Ga–O": 1.978}, "bond_order": 0.39, "relaxed_force_constant_N_per_m": 135, "ligand's_intrinsic_charge_e": 0.25}], "angles_degrees": {"F–Ga–F": [115, 116, 119], "F–Ga–O": [99, 102]}, "centre's_charge_e": {"intrinsic": 1.48, "Bader": 2.1}, "dipole_moment_D": 7.16, "highest_filled_level_eV": -9.35, "orbital_gap_eV": 8.66, "zero_point_energy_kJ_per_mol": 330.8, "entropy_at_298_K_J_per_mol_K": 441, "strongest_harmonic_infrared_bands_[cm⁻¹,km/mol]": [[226, 82], [692, 108], [707, 105], [902, 91], [1058, 98]], "atoms_Å": "Ga 0.000 0.000 0.000; F 1.346 1.041 -0.409; F -1.046 -0.423 -1.324; F 0.295 -1.181 1.251; C -0.841 2.778 2.805; C -1.594 3.485 1.683; C -1.274 2.627 0.479; O -1.104 1.285 1.021; C -1.069 1.322 2.475; H -1.211 3.034 3.796; H 0.224 3.014 2.761; H -1.275 4.516 1.536; H -2.667 3.484 1.883; H -0.334 2.908 0.003; H -2.066 2.575 -0.265; H -2.036 0.962 2.829; H -0.288 0.641 2.805"}}, {"species": "GaF3", "name": "gallium trifluoride", "formula": "F3Ga", "spin": "singlet", "starts_relaxed": {"by the learned potential": 16, "by DFT, until clearly higher": 3}, "in_PBE0-D3(BJ)": {"bonds_to_the_centre": [{"ligand": "F", "count": 3, "distances_Å": {"Ga–F": 1.715}, "bond_order": 0.74, "relaxed_force_constant_N_per_m": 473, "ligand's_intrinsic_charge_e": -0.54}], "angles_degrees": {"F–Ga–F": [120]}, "centre's_charge_e": {"intrinsic": 1.61, "Bader": 2.08}, "dipole_moment_D": 0.01, "highest_filled_level_eV": -11.87, "orbital_gap_eV": 9.35, "zero_point_energy_kJ_per_mol": 16.5, "entropy_at_298_K_J_per_mol_K": 292, "strongest_harmonic_infrared_bands_[cm⁻¹,km/mol]": [[185, 59], [200, 58], [757, 224]], "atoms_Å": "Ga 0.000 0.000 0.000; F 0.340 1.024 -1.333; F 1.216 -0.320 1.166; F -1.557 -0.701 0.165"}}, {"species": "THF", "name": "tetrahydrofuran", "formula": "C4H8O", "smiles": "C1CCOC1", "spin": "singlet"}], "run_times": ["search over shapes, conformers and spins, with the learned potential OrbMol-v2, 3 runs (4 to 17 atoms): 16 to 54 s each on 4 vCPUs (AMD EPYC, Intel Xeon).", "PBE0-D3(BJ) relaxations and vibrations, in the DFT code (17 atoms): 372 s on 8 vCPUs (AMD EPYC).", "single points in four functionals, with PBE0's charges and bond orders, in the DFT code (17 atoms): 111 s on 8 vCPUs (AMD EPYC).", "PBE0-D3(BJ) relaxations and vibrations, in the DFT code, 2 runs (4 to 13 atoms): 22 to 49 s each on 4 vCPUs (AMD EPYC).", "single points in four functionals, with PBE0's charges and bond orders, in the DFT code, 2 runs (4 to 13 atoms): 14 to 46 s each on 4 vCPUs (AMD EPYC).", "CCSD(T) in a triple-zeta basis, and MP2 in a quadruple-zeta one, in the DFT code, 2 runs (13 to 17 atoms): 18 to 504 s each on 16 vCPUs (AMD EPYC).", "CCSD(T) in a triple-zeta basis, and MP2 in a quadruple-zeta one, in the DFT code (4 atoms): 7 s on 8 vCPUs (AMD EPYC).", "PBE0-D3(BJ) single points of the two unrelaxed fragments, in the DFT code (4 atoms): 10 s on 4 vCPUs (AMD EPYC)."]}